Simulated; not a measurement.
{"formula": "LiCuZrSeS2", "space_group": "Cmcm", "property": "refractive index and optical absorption", "method": {"name": "r²SCAN by independent particles, moved to HSE06's gap, without excitons, local fields, phonons or spin–orbit coupling", "program": "dft", "known_error": "In our tests on 54 crystals with direct gaps over 1.2 eV, it missed the refractive index measured below the gap by 3% on average, while Abbe numbers were about a quarter too high, and absorption near the edge was often only half the measured."}, "notes": ["The onsets share the error of HSE06's gap. In our tests on nine compounds of Cu with an early transition metal, HSE06 was usually too wide, by 0.3 eV on average, and in two such oxides of Ag it was within 0.25.", "Coordinates of k are in the reciprocal axes of the conventional cell.", "The remaining notes are on the crystal's structure and ground state.", "r²SCAN puts Cu's and Ag's filled d levels too high, so such a compound's gap is typically 0.6 to 1.1 eV too narrow, and can close."], "caution": "Some of these results are doubtful; see the notes after them.", "values": {"refractive_index_at_long_wavelengths": 3.0, "electronic_permittivity": 8.98, "refractive_index_at_589_nm": 3.54, "refractive_index_at_589_nm_by_polarisation": {"along a": 3.45, "along b": 2.88, "along c": 4.17}, "birefringence_at_long_wavelengths": 0.471, "birefringence_at_589_nm": 1.293, "abbe_number": null, "onset_of_direct_absorption_at_1_per_μm_eV": 0.95, "onset_above_band_gap_eV": 0.03, "onset_of_direct_absorption_at_10_per_μm_eV": 2.44, "direct_absorption_at_589_nm_per_μm": 4.9, "efficiency_of_an_ideal_solar_cell_0.5_μm_thick_by_direct_absorption_percent": 27.3}, "structure": {"cell": {"a": 3.68, "b": 12.562, "c": 9.985}, "sites": [["Li", "4c", 0, 0.2232, 0.25], ["Cu", "4c", 0, 0.525, 0.25], ["Zr", "4a", 0, 0, 0], ["Se", "4c", 0, 0.8998, 0.25], ["S", "8f", 0, 0.3678, 0.5691]], "relaxed_in": "r²SCAN", "starting_structure": "a calculated one from the Open Quantum Materials Database"}, "ground_state": {"method": "r²SCAN", "program": "dft", "energy_above_hull_meV_per_atom": 30, "magnetic_order": "none"}, "notes_on_the_results": {"notes": ["Every transition is moved up by 0.47 eV, which makes the least direct gap 0.92 eV, as in HSE06. That is also its band gap.", "The transition across r²SCAN's least direct gap, at the zone-boundary point k = (0, 1, 0), is weak: its Kane energy 2|p|²/m is 0.25 eV, as a mean over polarisations (0.76 along a, 0.00 along b and 0.00 along c). The first transition at that point whose mean Kane energy is 1 eV or more lies 1.60 eV higher.", "Some polarisation reaches 1 per μm at 0.92 eV, and at 1.98 eV all of them do, a spread of 1.06 eV. By axis, it is first reached at 0.92 eV along a, 1.56 eV along b and 1.98 eV along c.", "Up to 8 eV, the mean ε₂, smoothed by 0.1 eV, has peaks of 1.2 at 1.1 eV, 12 at 2.7 eV, 13 at 3.2 eV and 8.7 at 6.0 eV.", "Light of 589 nm lies above the direct gap, so the index there is the real part of a complex one, which we haven't tested and which can change fast with the wavelength. The mean index rises by 1.0728 from 656 to 486 nm, for an Abbe number of 2.4, which doesn't count, since the crystal absorbs at or near those wavelengths.", "Sunlight (AM1.5G) offers 52.1 mA/cm² above the band gap of 0.92 eV, of which a film 500 nm thick on a mirror, with no reflection at its front, absorbs 46.9. With only the radiative loss of a perfect absorber with that gap, a film's efficiency would be 27.3%. That is as uncertain as the absorption near the edge.", "The shift exceeds the gap that it corrects, so the strength of the absorption near the edge is uncertain."]}, "run_times": {"this_property": ["HSE06 single point with band energies (12 atoms, 96 k-points, bands at 1 k-point): 27 s on 16 vCPUs (Intel Xeon).", "HSE06 single point (12 atoms, 96 k-points): 33 s on 16 vCPUs (Intel Xeon).", "r²SCAN single point with independent-particle optics (12 atoms, 180 k-points, 90-point k-mesh for the optics, 118 bands, k·p interpolation between the k-points): 1.8 min on 4 vCPUs (Intel Xeon).", "r²SCAN single point with independent-particle optics (12 atoms, 180 k-points, 1 k-point for the optics, 25 empty bands): 40 s on 4 vCPUs (Intel Xeon).", "Together these used 26 vCPU-minutes."]}}